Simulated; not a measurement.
{"formula": "CoTaO4", "space_group": "P2/c", "property": "band gap under pressure", "method": {"name": "r²SCAN+U (U = 2.3 eV on Co), from cells of slightly less and more volume with the shape and atoms relaxed, at 0 K", "program": "dft", "known_error": "In our tests of r²SCAN on nine mostly stiff crystals without moments, the gap's dE/d ln V was on average 1.0 eV from the measured one and its dE/dP 7 meV per GPa, though a soft crystal's error per GPa can be many times that."}, "notes": ["The slopes leave out spin–orbit coupling, which can change them.", "The remaining notes are on the crystal's structure and ground state.", "In a compound of low-spin Fe, Co or Ni without moments, the gap in r²SCAN+U can be too wide as well as too narrow."], "structure": {"cell": {"a": 4.483, "b": 5.458, "c": 4.928, "beta": 91.62}, "sites": [["Co", "2e", 0, 0.1404, 0.25], ["Ta", "2f", 0.5, 0.6779, 0.25], ["O", "4g", 0.2237, 0.1092, 0.9267], ["O", "4g", 0.2668, 0.3832, 0.4144]], "relaxed_in": "r²SCAN+U (U = 2.3 eV on Co)", "starting_structure": "a calculated one from the Open Quantum Materials Database"}, "values": {"gap_slope_with_pressure_meV_per_GPa": 5.9, "gap_slope_with_log_volume_eV": -1.35, "least_direct_gap_slope_with_log_volume_eV": -1.72, "hydrostatic_bulk_modulus_GPa": 230}, "ground_state": {"method": "r²SCAN+U", "program": "dft", "energy_above_hull_meV_per_atom": 60, "band_gap_eV": 1.98, "band_gap_with_spin_orbit_eV": 1.97, "magnetic_order": "none"}, "notes_on_the_results": {"notes": ["With 2% less and more volume (steps of 0.02 in ln V), and the shape and atoms relaxed, the pressure changes by +4.79 and −4.42 GPa, which is a bulk modulus of 230 GPa. Each 1% of volume changes a by 0.34%, b by 0.35% and c by 0.30%, and the angles too.", "The r²SCAN+U gap changes by +26 meV when squeezed and by −28 meV when stretched, so dE/d ln V is −1.35 eV and dE/dP is 5.9 meV per GPa.", "The least direct gap changes by +34 meV when squeezed and by −34 meV when stretched, so its dE/d ln V is −1.72 eV and its dE/dP is 7.5 meV per GPa."]}, "run_times": {"this_property": ["r²SCAN+U relaxation in a fixed cell, 7 runs (12 atoms, 336 k-points): from 12 s (2 steps) to 29 s (5 steps) on 16 vCPUs (Intel Xeon), summing to 2.5 min.", "r²SCAN+U single point with band energies, 3 runs (12 atoms, 336 k-points): from 6 s to 9 s (both of those: bands at 77 k-points) on 16 vCPUs (Intel Xeon), summing to 23 s.", "Together these used 46 vCPU-minutes."]}}